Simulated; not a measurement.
{"series": "Core levels of the products of the adsorption of the hydrides of group 15 on bare Ta(110)", "what_changes": "the element", "about": "These values are gathered from the members' own records, and the series may have further members that aren't given here. A pair of members is compared in the methods that have both. The methods disagree on it if two put it in opposite orders, each by more than any stated margin, and it's otherwise too close to tell if one is within that margin. Signs are counted likewise. A percentage is null where the mean size is within the margin. Agreement between methods doesn't show that they're right.", "quantities": [{"quantity": "shift of the named atom's line from the free molecule's, in eV", "methods_and_checks": ["Plane-wave PAW DFT in VASP 6.6.1, as the difference of total energies with and without a core hole, corrected on a surface for the hole's periodic images. Each functional takes the same structure, which r²SCAN+rVV10 in our DFT code relaxed, mostly from a learned potential's proposal. Each element's binding energies are tied to one measured line, so the functionals' agreement on their size shows little, and it's their changes between members that test them. The runs have a frozen core, and on our test molecules r²SCAN's 2p shifts of Al, Si, P and S were on average 6 to 7% larger than all-electron PySCF's, by up to 0.6 eV, and some metals' were off by as large a share or more. A small shift whose initial- and final-state parts nearly cancel can be off by a larger one. A member with unlike atoms of an element gives the sort that its note names. Unless the quantity names an element, that atom can be of another element from one member to the next, as the one that binds comes first. Outside metals each face has its own zero, its vacuum level, so a change of binding energy between faces includes that of their potentials, and spectra wouldn't show it as it stands. Members can differ in their site and coverage, and their own records have the known errors."], "members": [{"member": "PH3", "note": "2p3/2 of P, bonded to 4 Ta of the surface; counted from free PH3's P bonded to 3 H; its sort is unchecked against measurements", "r²SCAN": -4.6, "RPBE": -4.69, "PBEsol": -4.33}, {"member": "AsH3", "note": "3d5/2 of As, bonded to 4 Ta of the surface; counted from free AsH3's As bonded to 3 H; its sort is unchecked against measurements", "r²SCAN": -4.39, "RPBE": -4.42, "PBEsol": -4.13}], "agreement": {"margin": 0.1, "all methods": {"on_each_member's_sign": {"agree": 2, "disagree": 0}, "on_each_pair's_order": {"agree": 1, "disagree": 0}}, "RPBE against r²SCAN": {"on_each_member's_sign": {"agree": 2, "disagree": 0}, "on_each_pair's_order": {"agree": 1, "disagree": 0}, "mean_difference": -0.06, "mean_absolute_difference_as_percent_of_the_mean_size": 1.3, "mean_absolute_difference_in_changes_between_members_as_percent_of_their_mean_size": 28.6}, "PBEsol against r²SCAN": {"on_each_member's_sign": {"agree": 2, "disagree": 0}, "on_each_pair's_order": {"agree": 1, "disagree": 0}, "mean_difference": 0.265, "mean_absolute_difference_as_percent_of_the_mean_size": 5.9, "mean_absolute_difference_in_changes_between_members_as_percent_of_their_mean_size": 4.8}}}, {"quantity": "shift from the substrate's own line, of a surface atom that the species has changed, in eV", "methods_and_checks": ["Plane-wave PAW DFT in VASP 6.6.1, as the difference of total energies with and without a core hole, corrected on a surface for the hole's periodic images. Each functional takes the same structure, which r²SCAN+rVV10 in our DFT code relaxed, mostly from a learned potential's proposal. Each element's binding energies are tied to one measured line, so the functionals' agreement on their size shows little, and it's their changes between members that test them. The runs have a frozen core, and on our test molecules r²SCAN's 2p shifts of Al, Si, P and S were on average 6 to 7% larger than all-electron PySCF's, by up to 0.6 eV, and some metals' were off by as large a share or more. A small shift whose initial- and final-state parts nearly cancel can be off by a larger one. A member with unlike atoms of an element gives the sort that its note names. Unless the quantity names an element, that atom can be of another element from one member to the next, as the one that binds comes first. Outside metals each face has its own zero, its vacuum level, so a change of binding energy between faces includes that of their potentials, and spectra wouldn't show it as it stands. Members can differ in their site and coverage, and their own records have the known errors."], "members": [{"member": "PH3", "note": "4f7/2 of surface Ta bonded to H and 10 Ta, and to P of the species; the mean of 2 at 0.37 and 1 at 0.64 in r²SCAN; its sort is unchecked against measurements", "r²SCAN": 0.46, "RPBE": 0.42, "PBEsol": 0.41}, {"member": "AsH3", "note": "4f7/2 of surface Ta bonded to H and 10 Ta, and to As of the species; its sort is unchecked against measurements", "r²SCAN": 0.42, "RPBE": 0.38, "PBEsol": 0.37}], "agreement": {"margin": 0.1, "all methods": {"on_each_member's_sign": {"agree": 2, "disagree": 0}, "on_each_pair's_order": {"agree": 0, "disagree": 0, "too_close_to_tell": 1}}, "RPBE against r²SCAN": {"on_each_member's_sign": {"agree": 2, "disagree": 0}, "on_each_pair's_order": {"agree": 0, "disagree": 0, "too_close_to_tell": 1}, "mean_difference": -0.04, "mean_absolute_difference_as_percent_of_the_mean_size": 9.1, "mean_absolute_difference_in_changes_between_members_as_percent_of_their_mean_size": null}, "PBEsol against r²SCAN": {"on_each_member's_sign": {"agree": 2, "disagree": 0}, "on_each_pair's_order": {"agree": 0, "disagree": 0, "too_close_to_tell": 1}, "mean_difference": -0.05, "mean_absolute_difference_as_percent_of_the_mean_size": 11.4, "mean_absolute_difference_in_changes_between_members_as_percent_of_their_mean_size": null}}}]}